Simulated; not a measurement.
{"formula": "ZnHf(SO4)3", "space_group": "R3c", "property": "relaxed structure and formation energy", "method": {"name": "r²SCAN", "program": "dft", "known_error": "On oxides and halides in our tests, it missed measured formation enthalpies by 0.07 eV per atom and volumes by 1% on average. Its competing phases and elements may have used any of our builds. Put on one zero, their energies agreed within 0.13 meV per atom in nine of ten, but about one magnetic run in fifty ended in another state."}, "notes": ["A learned potential took the relaxation's first steps, and DFT finished it. No distortion of lower symmetry was looked for, except any that an order of spins or orbitals brings, so the crystal may be unstable against one.", "The values with spin–orbit coupling rest on a further run, with no atom moved. All the others leave it out.", "The hull is built from a list of measured and predicted phases of these elements, in the same method. Most of those were relaxed by a learned potential and then loosely by DFT, which in a few left the potential's cell as it was.", "In our tests the cohesive energies of 22 transition metals missed by 0.4 eV per atom on average, and a compound carries its elements' errors in proportion.", "A label such as O1 counts that element's sites, in the structure's order.", "Our list of phases has no other structure of this formula, so none was compared.", "The relaxed crystal is itself among the listed phases, one from the Materials Project.", "The gap in r²SCAN is typically 20 to 30% too narrow, by our tests."], "structure": {"cell": {"a": 8.683, "c": 22.781}, "sites": [["Zn", "6a", 0, 0, 0.0016], ["Hf", "6a", 0, 0, 0.2086], ["S", "18b", 0.0095, 0.2933, 0.1023], ["O", "18b", 0.0334, 0.2084, 0.7596], ["O", "18b", 0.0443, 0.2155, 0.0513], ["O", "18b", 0.1573, 0.4615, 0.8216], ["O", "18b", 0.1545, 0.47, 0.1139]], "relaxed_in": "r²SCAN", "before_relaxation": {"source": "a calculated one from the Materials Project", "space_group": "R3c", "cell": {"a": 8.782, "c": 22.586}, "sites": [["Zn", "6a", 0, 0, 0], ["Hf", "6a", 0, 0, 0.2089], ["S", "18b", 0.0061, 0.2931, 0.1023], ["O", "18b", 0.0264, 0.2018, 0.7616], ["O", "18b", 0.0301, 0.2106, 0.0501], ["O", "18b", 0.1563, 0.458, 0.8228], ["O", "18b", 0.156, 0.4669, 0.1122]]}}, "values": {"formation_energy_eV_per_atom": -1.894, "energy_above_hull_meV_per_atom": 0, "cohesive_energy_eV_per_atom": 4.88, "band_gap_eV": 5.38, "gap_is_direct": false, "least_direct_gap_eV": 5.4, "density_g_per_cm3": 3.56, "volume_Å3_per_atom": 14.58, "magnetic_order": "none", "formation_energy_with_spin_orbit_eV_per_atom": -1.893, "band_gap_with_spin_orbit_eV": 5.32, "least_direct_gap_with_spin_orbit_eV": 5.32, "dimensions_of_bonding": 3, "is_polar": true, "nearest_neighbours_Å": {"S–O": 1.44, "Hf–O": 2.05, "Zn–O": 2.05}, "neighbours": {"Zn": "6 O at 2.05 Å [ZnO₆ octahedron, angles 86 to 94°]", "Hf": "6 O (3 at 2.05 and 3 at 2.07 Å) [HfO₆ octahedron]", "S": "4 O (1 at 1.44, 1 at 1.45 and 2 at 1.50 Å)", "O1 and O3": "1 S at 1.50 Å and 1 Hf at 2.05 to 2.07 Å (S–O–Hf 153 to 155°)", "O2 and O4": "1 S at 1.44 to 1.45 Å and 1 Zn at 2.05 Å (S–O–Zn 152 to 153°)"}, "lowest_mixture_of_other_formulas": [{"formula": "Hf(SO4)2", "space_group": "Pnma", "share_of_atoms": 0.647, "formation_energy_eV_per_atom": -2.056, "structure_is_by_analogy": true}, {"formula": "ZnSO4", "space_group": "Pnma", "share_of_atoms": 0.353, "formation_energy_eV_per_atom": -1.566, "structure_is_from": "the Materials Project"}], "energy_above_that_mixture_meV_per_atom": -11}, "notes_on_the_results": {"notes": ["Through its 6 O, Zn shares corners with 6 S. Through its 6 O, Hf shares corners with 6 S. Through its 4 O, S shares corners with 2 Zn and 2 Hf.", "The formation energy is relative to hcp Zn, hcp Hf, orthorhombic S₈ and O₂ molecules.", "No moments survive from a start with parallel spins.", "The band gap is indirect, from Γ to the zone-boundary point k = (0, 0.5, 1). The least direct gap lies at Γ. Here k is in the reciprocal axes of the conventional cell."]}, "run_times": {"relaxation_and_ground_state": ["The learned potential PET-MAD, first guess at the structure, which DFT may not use (34 atoms): 16 s on 4 vCPUs (AMD EPYC).", "r²SCAN single point, 2 runs (34 atoms): 12 s (16 k-points) and 36 s (25 k-points, spin-polarised) on 4 vCPUs (AMD EPYC).", "r²SCAN single point (34 atoms, 108 k-points): 13 s on 16 vCPUs (AMD EPYC).", "r²SCAN relaxation (34 atoms, 25 k-points, 10 steps): 46 s on 16 vCPUs (Intel Xeon).", "r²SCAN single point with band energies, 3 runs (34 atoms, 25 k-points): from 13 s (bands at 20 k-points) to 46 s (bands at 35 k-points) on 16 vCPUs (AMD EPYC), summing to 77 s.", "r²SCAN+SOC single point with band energies (34 atoms, 16 k-points, bands at 9 k-points): 27 s on 16 vCPUs (AMD EPYC).", "Together these used 48 vCPU-minutes."]}}